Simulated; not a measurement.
{"formula": "CsLaP4O12", "space_group": "P2_1", "property": "surface energy and band edges", "of": {"face": "(1 0 -2)", "termination": "half a plane of O, with O at 0.24 Å beneath it as cut"}, "method": {"name": "r²SCAN on a slab, with HSE06 for the band edges that are marked so", "program": "dft", "known_error": "In our tests on ten faces, ionisation energies were on average 0.4 eV off in HSE06 and 0.8 in r²SCAN, and up to 1.1 and 1.7 too low (MgO), and seven faces' affinities 0.3 and 0.4 eV off on average, and up to 0.9 and 1.2; the surface energy is untested."}, "notes": ["The cut parts groups that share a corner in the crystal, and leaves the bridging O on only one of them. Such a face may bond again in a way that wasn't found, and lie much lower.", "The band edges are the crystal's own, and leave out the face's states in the gap.", "The cut leaves half of one plane on each side, and a face that ends in a whole plane can have very different values.", "The cut breaks 5.4 Cs–O (3.24 to 3.79 Å), 4.1 La–O (2.43 to 2.54 Å) and 1.4 P–O (1.61 Å) bonds per nm², for the two new faces together.", "The slab is bare and stoichiometric. A learned potential (PET-OMat) chose its cut and starting positions, from which r²SCAN relaxed it, with its middle held. A reconstruction may have been missed.", "The remaining notes are on the crystal's structure and ground state.", "The gap in r²SCAN is typically 20 to 30% too narrow, by our tests."], "caution": "Some of these results are doubtful; see the notes after them.", "values": {"surface_energy_J_per_m2": 0.37, "ionisation_energy_eV": 8.6, "electron_affinity_eV": 2.53, "ionisation_energy_hse06_eV": 9.47, "electron_affinity_hse06_eV": 2.29, "gap_at_face_eV": 5.38, "filled_surface_states_above_valence_top_eV": 0.68, "tensile_surface_stress_averaged_over_directions_N_per_m": 0.5, "outer_atoms_move_out_from_slab_middle_A": {"O": {"least": -0.36, "greatest": 0.14}}}, "structure": {"cell": {"a": 7.262, "b": 9.34, "c": 8.883, "beta": 99.41}, "sites": [["Cs", "2a", 0.173, 0.0025, 0.1777], ["La", "2a", 0.2968, 0.837, 0.6973], ["P", "2a", 0.1479, 0.4621, 0.5441], ["P", "2a", 0.1956, 0.41, 0.2278], ["P", "2a", 0.4158, 0.6111, 0.072], ["P", "2a", 0.4392, 0.2299, 0.6267], ["O", "2a", 0.0038, 0.8674, 0.8161], ["O", "2a", 0.0355, 0.8883, 0.4897], ["O", "2a", 0.1591, 0.5979, 0.6316], ["O", "2a", 0.2281, 0.4917, 0.3893], ["O", "2a", 0.2291, 0.5382, 0.1157], ["O", "2a", 0.2926, 0.3546, 0.6406], ["O", "2a", 0.3445, 0.2999, 0.2312], ["O", "2a", 0.3458, 0.0893, 0.5931], ["O", "2a", 0.3557, 0.6826, 0.924], ["O", "2a", 0.424, 0.783, 0.4676], ["O", "2a", 0.427, 0.0068, 0.9102], ["O", "2a", 0.4559, 0.7346, 0.1984]], "relaxed_in": "r²SCAN", "starting_structure": "a measured one from the Crystallography Open Database", "slab": {"atoms": 180, "thickness_A": 20.2, "surface_cell": {"a": 9.34, "b": 15.74, "gamma": 90.0}}}, "ground_state": {"method": "r²SCAN", "program": "dft", "energy_above_hull_meV_per_atom": 0, "magnetic_order": "none"}, "notes_on_the_results": {"notes": ["Relaxing forms new P–O bonds of 1.66 Å in place of severed ones.", "It moves O atoms by up to 2.5 Å, so the values are of a face that has rearranged, and may no longer end as it was cut.", "The gap is wider than any in our tests, so the band edges may be off by more than in those."]}, "run_times": {"this_property": ["The learned potential PET-OMat, first guess at the structure, which DFT may not use (36 atoms): 22 s on 4 vCPUs (AMD EPYC).", "The learned potential PET-OMat, screening and relaxations of candidate slabs, 3 runs (at most 128 atoms): from 4.2 min (1 face) to 15 min (14 faces) on 16 vCPUs, summing to 25 min.", "r²SCAN relaxation in a fixed cell, 6 runs (cell with vacuum): from 53 s (72 atoms, 6 k-points, 11 steps) to 7.7 min (180 atoms, 4 k-points, 9 steps) on 16 vCPUs, summing to 18 min.", "r²SCAN single point, 12 runs: from 7 s (36 atoms, 3×3×3 k-mesh) to 3.8 min (180 atoms, 6 k-points, cell with vacuum) on 16 vCPUs, summing to 12 min.", "r²SCAN single point with band energies, 3 runs (cell with vacuum): from 67 s (108 atoms, 9 k-points, bands at 14 k-points) to 9.9 min (180 atoms, 6 k-points, bands at 12 k-points) on 16 vCPUs, summing to 14 min.", "r²SCAN single point with band energies (36 atoms, 12 k-points, bands at 1 k-point): 35 s on 4 vCPUs (Intel Xeon).", "HSE06 single point with band energies (36 atoms, 12 k-points, bands at 5 k-points): 44 s on 16 vCPUs (Intel Xeon).", "HSE06 single point, 3 runs (cell with vacuum): from 2.2 min (72 atoms, 4 k-points) to 5.5 min (108 atoms, 2 k-points) on 16 vCPUs (Intel Xeon), summing to 10 min.", "Together these used 22 vCPU-hours.", "These runs were for 3 cuts of its faces together."]}}